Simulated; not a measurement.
{"fragment": "H", "formula": "H", "covered_by": "O*, 12 in the cell, or 10.7 a nm²", "face": "Mo(110)", "about": "Part of a network of reactions for the thermal atomic layer deposition of Mo on itself. The slab was cut from the crystal at rev-vdW-DF2's lattice (a = 3.149 Å), and is 6.7 Å thick, with its lowest 50% of atoms held. In rev-vdW-DF2's tests of this slab with Cl, CO and an adatom, a finer k-mesh than the energies' moved an energy of adsorption by up to 0.03 eV (1.5%), a wider cell (where the site was the same) by 0.02 eV (0.8%), and more held layers by 0.02 eV (0.9%), where the percentages are of those energies' mean size. ", "method": "Plane-wave PAW DFT in our DFT code. rev-vdW-DF2 made the structures and vibrations, from starts that learned potentials proposed, and r²SCAN+rVV10, optB88-vdW and RPBE are single points on those structures. optB88-vdW is close kin to rev-vdW-DF2, so their agreement shows little. RPBE has no dispersion, so it binds large fragments too weakly, to the slab and to each other. A star marks what is adsorbed. Energies are electronic, with no zero-point energy unless they say so. PET-MAD ran with D3 dispersion. The slab is Mo64, with its lowest 32 atoms held, in a cell of 1.12 nm² by 20 Å, with a dipole correction. Its k-mesh is 2×2 shifted for structures and 3×3 for energies, which are extrapolated from a Gaussian smearing of 0.2 eV. Each energy had a search for lower electronic states. rev-vdW-DF2's also tested for a magnet, and the other methods have spin only where it found one. In a bond or a structure the slab's atoms are marked (s) and the layer's (l), and z is from the slab's highest atom under the layer alone. Atoms count as bonded within 1.22 times the sum of their covalent radii plus 0.1 Å, and hollows of different stacking aren't told apart. Wavenumbers are with the slab held still, so by the reduced mass the stretch of a bond to one of its atoms is too low, by up to about half where that atom is much the lighter. The layer is held still too, so the stretch of a heavy atom's bond to one of its light atoms can be several times too low. The layer's copies are spectators, and whatever the equation names is added to them. Every structure has that same count, which stay whole on the slab but are arranged anew, and its energy is taken against the layer alone, as its own search arranged it, which needn't be the lowest way. What is added can squeeze the spectators into the rest of a small cell, which can cost more than on a wide face at this coverage. Only a metal atom that is added, bare or in a complex, may bond to spectators, and not if one of its ligands is their like. Any other bond to one counts as another species, and so as another step. Whether such a layer would form, or last at a process's temperature, isn't tested here.", "the_layer_alone_in_rev-vdW-DF2": {"copies_by_their_bonds": {"O to 3 Mo": 11, "O to 4 Mo": 1}}, "known_errors": ["Against 9 binding energies of H, O and small molecules on Ru, Rh and Ir, derived from measurements, the mean absolute error was 0.33 eV (29% of the mean size) in rev-vdW-DF2, 0.49 (43%) in r²SCAN+rVV10, 0.33 (29%) in optB88-vdW and 0.29 (25%) in RPBE. In rev-vdW-DF2, all of them were too strong. RPBE's error is mostly that of NH₃ and two alkanes, which it binds too weakly or not at all. In rev-vdW-DF2, 7 differences between them of over 0.2 eV (0.61 on average) were 25% off, and 100% had the right sign. So rev-vdW-DF2 missed our pass mark (0.2 eV and 25%, with differences under 50% off and 85% right in sign). Trends between faces are barely tested. No measured case had a halogen, a precursor or a large ligand, or was on Mo or a compound.", "That check is of clean faces. Among spectators only two values were checked, water's binding among O on Ru and CO's barrier to burning among O on Rh (with 0.44 of a layer, against the measured 0.5), and the mean absolute error was 0.18 eV (20% of the mean size) in rev-vdW-DF2, 0.33 (37%) in r²SCAN+rVV10, 0.18 (21%) in optB88-vdW and 0.27 (30%) in RPBE. These are too few for a pass.", "A lower arrangement may exist. A fragment that is no step's reactant has seldom had such a start.", "Of 161 random states and tops on covered faces, a search twice as long from another seed found one lower by over 0.1 eV for 29 (18%), by 1.12 eV at most, and only a higher one for 25. It found one for 1 of the 2 that had none.", "In 14 random cases with no spin in the narrower cells, VASP's r²SCAN+rVV10 gave the saddles' heights over their two ends within 0.008 eV of this program's on average (1.0% of their mean size), and 0.04 eV at worst."], "search": "The learned potential PET-MAD relaxed 56 starts, and then 32 changes to the lowest. Another learned potential relaxed the lowest again. DFT relaxed 5 of the proposed structures.", "reaction": "0.5 H2(g) → H*", "its_energy_eV": {"covered": {"rev-vdW-DF2": -0.48, "r²SCAN+rVV10": -0.56, "optB88-vdW": -0.43, "RPBE": -0.31, "range": "0.25 eV, 56% of their mean size (0.13 eV without RPBE)", "signs": "agree"}, "clean": {"rev-vdW-DF2": -0.7, "r²SCAN+rVV10": -0.81, "optB88-vdW": -0.67, "RPBE": -0.58}}, "rise_from_the_clean_face_eV": {"rev-vdW-DF2": 0.23, "r²SCAN+rVV10": 0.25, "optB88-vdW": 0.24, "RPBE": 0.27, "range": "0.04 eV, 16% of their mean size (0.02 eV without RPBE)", "signs": "agree"}, "in_rev-vdW-DF2": {"bonded": "H to 2 Mo", "bonded_on_the_clean_face": "H to 3 Mo", "bonds_to_the_slab_Å": {"H1–Mo(s)": [1.88, 1.97]}, "bader_charge_e": -0.39, "work_function_eV": {"the_layer_alone": 6.02, "with_it": 6.09}, "wavenumbers_cm-1": "525 1022 1330", "to_the_nearest_spectators_Å": ["H1–O(l) 2.64", "H1–O(l) 2.71", "H1–O(l) 2.73"], "structure_Å": "H1 0.00 0.00 0.97; Mo(s) -0.37 -1.60 -0.12; Mo(s) -1.17 0.96 -0.14; O(l) -0.69 2.55 1.05; O(l) 0.95 -2.54 1.06; O(l) 2.72 0.12 1.08"}, "run_times": ["a search for a fragment's layers with the learned potential PET-MAD (89 atoms): 1,288 s on 16 vCPUs (AMD EPYC).", "anneals by molecular dynamics, and relaxations with a learned potential, and not DFT (76 atoms): 125 s on one shared H100.", "relaxations with a learned potential, and not DFT, 2 runs (76 to 77 atoms): 2 s each on one shared H100.", "rev-vdW-DF2 relaxation of a slab in our DFT code, 10 runs (76 to 77 atoms): 40 to 92 s each on 16 vCPUs (AMD EPYC).", "rev-vdW-DF2 single point on a slab in our DFT code, with a search for lower electronic states, 6 runs (76 to 77 atoms): 17 to 447 s each on 16 vCPUs (AMD EPYC, Intel Xeon).", "a search for a fragment's poses with the learned potential PET-MAD (65 atoms): 28 s on 16 vCPUs (AMD EPYC).", "a search for a fragment's poses among spectators with the learned potential PET-MAD (77 atoms): 146 s on 16 vCPUs (Intel Xeon).", "r²SCAN+rVV10 single point on a slab in our DFT code, with a search for lower electronic states, 3 runs (76 to 77 atoms): 120 to 466 s each on 16 vCPUs (AMD EPYC, Intel Xeon).", "optB88-vdW single point on a slab in our DFT code, with a search for lower electronic states, 3 runs (76 to 77 atoms): 34 to 40 s each on 16 vCPUs (AMD EPYC).", "RPBE single point on a slab in our DFT code, with a search for lower electronic states, 3 runs (76 to 77 atoms): 26 to 27 s each on 16 vCPUs (AMD EPYC).", "rev-vdW-DF2 force constants of an adsorbate by finite differences in our DFT code (77 atoms): 56 s on 16 vCPUs (AMD EPYC)."]}